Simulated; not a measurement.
{"formula": "Ag2MgO4", "space_group": "I4_1/a", "property": "Seebeck coefficient against doping and temperature", "of": {"carriers": "electrons"}, "method": {"name": "Boltzmann equation at a constant relaxation time, on r²SCAN's bands with spin–orbit coupling", "program": "The DFT code and BoltzTraP2 26.3.1", "known_error": "In our only tests with gaps over 1 eV in r²SCAN, on three oxides and TiCoSb, whose gaps reach 2.2 eV, it fell short of all 14 measured coefficients, typically by a third."}, "notes": ["BoltzTraP2 interpolated the bands from 72 k-points that symmetry leaves distinct, and misses further points near the edges by about 2 meV.", "Each mass is that of one parabolic band with as many electrons and the same conductivity or Seebeck coefficient. Those are of the electrons alone, and count the undoped crystal's own among them.", "The values without an axis are for grains of all orientations side by side.", "While one sign of carrier conducts, the coefficient depends on how the relaxation time changes with energy, and not on its length. The second set of values has scattering in proportion to the density of states, which in doped crystals missed measurements by more, nearly always falling short, and sometimes had the wrong sign.", "Doping only moves the Fermi level in the static crystal's bands, which is crude at 10²¹ per cm³. Phonon drag and polarons are left out, and whether the crystal can be so doped or so heated isn't calculated.", "The remaining notes are on the crystal's structure and ground state.", "In our tests on oxides and fluorides of Cu or Ag that is beyond divalent, the gap in r²SCAN was typically 45 to 65% narrower than HSE06's, which may itself be too wide."], "caution": "Some of these results are doubtful; see the notes after them.", "values": {"net_doping_per_cm3": [1e+18, 1e+19, 1e+20, 1e+21], "seebeck_coefficient_microvolt_per_K": {"300 K": [-584, -387, -198, -68], "600 K": [-683, -485, -291, -128], "900 K": [-709, -542, -346, -165]}, "seebeck_coefficient_with_scattering_by_density_of_states_microvolt_per_K": {"300 K": [-530, -333, -150, -29], "600 K": [-620, -422, -229, -71], "900 K": [-667, -477, -282, -108]}, "seebeck_coefficient_by_axis_microvolt_per_K": {"a": {"300 K": [-581, -383, -194, -62], "600 K": [-674, -476, -282, -116], "900 K": [-690, -529, -333, -151]}, "c": {"300 K": [-595, -398, -210, -84], "600 K": [-709, -512, -318, -155], "900 K": [-754, -574, -378, -192]}}, "conductivity_over_relaxation_time_1e18_per_ohm_m_s": {"300 K": [0.014, 0.14, 1.4, 12], "600 K": [0.013, 0.13, 1.2, 11], "900 K": [0.012, 0.11, 1.1, 11]}, "conductivity_over_relaxation_time_by_axis_1e18_per_ohm_m_s": {"a": {"300 K": [0.016, 0.16, 1.6, 13], "600 K": [0.014, 0.14, 1.4, 12], "900 K": [0.013, 0.12, 1.2, 11]}, "c": {"300 K": [0.0091, 0.091, 0.92, 9.7], "600 K": [0.0096, 0.096, 0.97, 10], "900 K": [0.011, 0.1, 1.0, 11]}}, "undoped_seebeck_coefficient_microvolt_per_K": {"900 K": -516}, "undoped_seebeck_coefficient_with_scattering_by_density_of_states_microvolt_per_K": {"900 K": -745}, "undoped_seebeck_coefficient_by_axis_microvolt_per_K": {"a": {"900 K": -447}, "c": {"900 K": -708}}, "undoped_conductivity_over_relaxation_time_1e18_per_ohm_m_s": {"900 K": 0.0038}, "undoped_conductivity_over_relaxation_time_by_axis_1e18_per_ohm_m_s": {"a": {"900 K": 0.0042}, "c": {"900 K": 0.003}}, "undoped_carriers_of_each_sign_per_cm3": {"900 K": 2.7e+17}, "fermi_level_above_the_conduction_band_bottom_eV": {"300 K": [-0.11, -0.05, 0.02, 0.16], "600 K": [-0.28, -0.16, -0.04, 0.14], "900 K": [-0.47, -0.3, -0.11, 0.11]}, "conductivity_mass_in_electron_masses": {"300 K": [2.0, 2.0, 2.1, 2.4], "600 K": [2.2, 2.2, 2.3, 2.5], "900 K": [2.5, 2.5, 2.5, 2.7]}, "seebeck_mass_in_electron_masses": {"300 K": [2.0, 2.0, 2.0, 2.3], "600 K": [2.2, 2.2, 2.2, 2.4], "900 K": [2.3, 2.3, 2.3, 2.3]}, "highest_power_factor_over_relaxation_time_1e10_W_per_m_K2_s": {"300 K": 5.8, "600 K": 18, "900 K": 29}, "doping_at_that_power_factor_per_cm3": {"300 K": 2e+20, "600 K": 1e+21, "900 K": 1e+21}, "seebeck_coefficient_at_that_power_factor_microvolt_per_K": {"300 K": -136, "600 K": -128, "900 K": -165}, "gap_of_these_bands_eV": 1.34}, "structure": {"origin_choice": 2, "cell": {"a": 5.626, "c": 10.077}, "sites": [["Ag", "8c", 0, 0, 0], ["Mg", "4b", 0, 0.25, 0.625], ["O", "16f", 0.1757, 0.0654, 0.8303]], "relaxed_in": "r²SCAN", "starting_structure": "a calculated one from the Alexandria database"}, "ground_state": {"method": "r²SCAN", "program": "dft", "energy_above_hull_meV_per_atom": 88, "magnetic_order": "none"}, "notes_on_the_results": {"notes": ["The undoped crystal's own electrons and holes change the coefficient by 10 μV/K or more up to 10¹⁸ per cm³ at 900 K, and the second set's often at heavier doping and lower temperature too. Those values hang on the gap, and on giving electrons and holes the same relaxation time. r²SCAN usually makes a gap too narrow.", "The bands have a gap of 1.34 eV, against a gap of 1.36 eV without spin–orbit coupling.", "Within 0.3 eV of their bottom, the conduction bands have minima at Γ (one valley).", "The undoped values hang on the gap, and the coefficient above all on the assumption that electrons and holes have the same relaxation time. At 300 and 600 K the gap is too wide for the sums to give them.", "The highest power factor is sought among the dopings of 10¹⁷ to 10²¹ per cm³ that give the coefficient the carriers' own sign, and leave the Fermi level within 0.5 eV of the gap. At 600 and 900 K it is still rising at one of those limits."]}, "run_times": {"this_property": ["r²SCAN+SOC single point with band energies, 2 runs (14 atoms, 4×4×4 k-mesh): 14 s (bands at 39 k-points) and 17 s (bands at 53 k-points) on 16 vCPUs (AMD EPYC).", "BoltzTraP2, band interpolation and Boltzmann transport (14 atoms, 14 bands, 72 irreducible k-points): 5 s on 4 vCPUs (AMD EPYC).", "BoltzTraP2, band interpolation and search for valleys (14 atoms, 14 bands, 72 irreducible k-points): 2 s on 4 vCPUs (AMD EPYC).", "Together these used 8.7 vCPU-minutes."]}}